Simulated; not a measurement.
{"formula": "GdCrS3", "space_group": "Pnma", "property": "refractive index and optical absorption", "method": {"name": "r²SCAN by independent particles, moved to HSE06's gap, without excitons, local fields, phonons or spin–orbit coupling", "program": "dft", "known_error": "We have no test on magnets, and in our tests on 54 other crystals with direct gaps over 1.2 eV, it missed the refractive index measured below the gap by 3% on average."}, "notes": ["In a magnet one shift for all transitions is crude, and those within an ion's own shell, which colour many such crystals, are missing. r²SCAN misplaces the f levels of Gd, so the transitions from or to them are unreliable.", "HSE06 can open a false gap in a magnetic chalcogenide, pnictide or intermetallic compound of V, Cr, Fe, Co or Ni that is really a metal, or make a real gap far too wide: in one of our tests three times the measured one.", "The onsets share the error of HSE06's gap. In our tests on 44 magnetic insulators of 3d metals, HSE06 missed the measured gap, mostly an edge of absorption, by 0.7 eV on average, and was usually too wide.", "The remaining notes are on the crystal's structure and ground state.", "r²SCAN can choose the wrong magnetic order, or give one to a crystal that really has none."], "caution": "Some of these results are doubtful; see the notes after them.", "values": {"refractive_index_at_long_wavelengths": 3.11, "electronic_permittivity": 9.67, "refractive_index_at_589_nm": 3.84, "refractive_index_at_589_nm_by_polarisation": {"along a": 3.92, "along b": 4.11, "along c": 3.5}, "birefringence_at_long_wavelengths": 0.207, "birefringence_at_589_nm": 0.609, "abbe_number": null, "onset_of_direct_absorption_at_1_per_μm_eV": 1.78, "onset_above_band_gap_eV": 0.69, "onset_of_direct_absorption_at_10_per_μm_eV": 2.1, "direct_absorption_at_589_nm_per_μm": 10, "efficiency_of_an_ideal_solar_cell_0.5_μm_thick_by_direct_absorption_percent": 17.7}, "structure": {"cell": {"a": 7.646, "b": 3.728, "c": 12.942}, "sites": [["Gd", "4c", 0.0906, 0.25, 0.1715], ["Cr", "4c", 0.3444, 0.25, 0.9495], ["S", "4c", 0.1932, 0.25, 0.7894], ["S", "4c", 0.3403, 0.25, 0.5069], ["S", "4c", 0.4844, 0.25, 0.1122]], "relaxed_in": "r²SCAN", "starting_structure": "a guess, made by putting other elements into another crystal's structure, and relaxing or resizing it with learned potentials"}, "ground_state": {"method": "r²SCAN", "program": "dft", "energy_above_hull_meV_per_atom": 11, "magnetic_order": "antiferromagnetic", "kind_of_order_is_decided_in_this_method": false}, "notes_on_the_results": {"notes": ["Every transition is moved up by 0.43 eV, which makes the least direct gap 1.09 eV, as in HSE06. That is also its band gap.", "The transition across r²SCAN's least direct gap, at Γ, is weak: its Kane energy 2|p|²/m is 0.02 eV, as a mean over polarisations (0.05 along a, 0.00 along b and 0.00 along c). The first transition at that point whose mean Kane energy is 1 eV or more lies 0.72 eV higher.", "Direct absorption that is under 1 per μm, but can still matter in a thick piece, begins at the least direct gap of 1.09 eV.", "Some polarisation reaches 1 per μm at 1.75 eV, and at 1.94 eV all of them do, a spread of 0.20 eV. By axis, it is first reached at 1.94 eV along a, 1.75 eV along b and 1.78 eV along c.", "Up to 8 eV, the mean ε₂, smoothed by 0.1 eV, has a peak of 10 at 4.3 eV.", "Light of 589 nm lies above the direct gap, so the index there is the real part of a complex one, which we haven't tested and which can change fast with the wavelength. The mean index rises by 0.0064 from 656 to 486 nm, for an Abbe number of 440.1, which doesn't count, since the crystal absorbs at or near those wavelengths.", "Sunlight (AM1.5G) offers 44.4 mA/cm² above the band gap of 1.09 eV, of which a film 500 nm thick on a mirror, with no reflection at its front, absorbs 24.5. With only the radiative loss of a perfect absorber with that gap, a film's efficiency would be 17.7%.", "The remaining notes are on the crystal's structure and ground state.", "The magnetic order is undecided, since the lowest states are too close to rank with confidence.", "Against the structure on which the magnetic orders were first compared, the lowest one's relaxation strains the crystal by up to 2.8% and shifts atoms by up to 0.11 Å.", "Without a U, the gap in r²SCAN of a compound with moments on an open d shell can be several times too narrow."]}, "run_times": {"this_property": ["HSE06 single point with band energies, 2 runs (20 atoms, 24 k-points, bands at 3 k-points, spin-polarised): 2.0 min each on 16 vCPUs (Intel Xeon).", "PBEsol+U single point, 6 runs (20 atoms, 8 k-points, spin-polarised): 8 to 18 s each on 4 vCPUs (Intel Xeon), summing to 88 s.", "PBEsol+U search for the lowest filling of the orbitals (20 atoms, 8 k-points, spin-polarised, light settings): 95 s on 4 vCPUs (Intel Xeon).", "r²SCAN single point with independent-particle optics (20 atoms, 112 k-points, 56-point k-mesh for the optics, 241 bands, k·p interpolation between the k-points, spin-polarised): 3.3 min on 16 vCPUs (Intel Xeon).", "r²SCAN single point with independent-particle optics (20 atoms, 112 k-points, 1 k-point for the optics, 96 empty bands, spin-polarised): 3.0 min on 16 vCPUs (Intel Xeon).", "Together these used 3.0 vCPU-hours."]}}